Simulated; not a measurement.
{"formula": "Cs2Mg3SnAs4", "space_group": "Cm", "property": "effective masses", "method": {"name": "r²SCAN+rVV10 without spin–orbit coupling or phonons, as the bare bands' conductivity masses, averaged over each edge's carriers at 300 K", "program": "The DFT code and BoltzTraP2 26.3.1", "known_error": "Our tests don't cover masses that fail their checks, or that are from a gap under 0.1 eV."}, "notes": ["Carrier masses, by BoltzTraP2 on the DFT code's bands in r²SCAN+rVV10 without spin–orbit coupling, whose gap is 0.08 eV. They are averaged over the carriers in all of a band edge's valleys at 300 K, with one relaxation time. The figures in these notes are only a guide, and aren't given as values."], "caution": "Some of these results are doubtful; see the notes after them.", "values": {"electron_mass_mₑ": null, "hole_mass_mₑ": null}, "structure": {"cell": {"a": 19.225, "b": 4.409, "c": 7.654, "beta": 113.5}, "sites": [["Cs", "2a", 0, 0, 0], ["Cs", "2a", 0.4961, 0, 0.5054], ["Mg", "2a", 0.1826, 0, 0.8412], ["Mg", "2a", 0.2907, 0, 0.615], ["Mg", "2a", 0.6804, 0, 0.3628], ["Sn", "2a", 0.7994, 0, 0.1513], ["As", "2a", 0.1407, 0, 0.4767], ["As", "2a", 0.3457, 0, 0.014], ["As", "2a", 0.6509, 0, 0.9892], ["As", "2a", 0.8447, 0, 0.5215]], "relaxed_in": "r²SCAN+rVV10", "starting_structure": "a calculated one, made by putting other elements into a structure from the Materials Project or the Crystallography Open Database and relaxing it with the learned potential PET-OMat"}, "ground_state": {"method": "r²SCAN+rVV10", "program": "dft", "energy_above_hull_meV_per_atom": 3, "magnetic_order": "none"}, "notes_on_the_results": {"notes": ["Electrons, whose edge lies at Γ: 0.090 mₑ along b, 0.15 at 2° from c and 1.61 at 2° from the normal to the bc plane, with a harmonic mean of 0.16. Their density-of-states mass, with all bands and valleys, is 0.22 mₑ. At the edge's own wavevector, the next band lies 1.80 eV higher. Among the states within 0.1 eV of the edge, that vertical distance falls to about 1.73 eV.", "Holes, whose edge lies at Γ: 0.38 mₑ along b, 1.19 at 13° from c and 4.53 at 13° from the normal to the bc plane, with a harmonic mean of 0.81. Their density-of-states mass, with all bands and valleys, is 1.30 mₑ. At the edge's own wavevector, the next band lies 0.06 eV lower. Among the states within 0.1 eV of the edge, that vertical distance falls to about 0.01 eV.", "With a gap under 0.1 eV the masses are unsure, since a slight error in the levels could close it, or change a light mass greatly.", "The remaining notes are on the crystal's structure and ground state.", "In r²SCAN+rVV10, a gap as narrow as this crystal's is often half the real one, or less."]}, "run_times": {"this_property": ["r²SCAN+rVV10 single point with band energies, 6 runs (10 atoms, 135 k-points): from 13 s (bands at 220 k-points) to 22 s (bands at 193 k-points) on 16 vCPUs, summing to 1.8 min.", "BoltzTraP2, band interpolation and Boltzmann transport (10 atoms, 4 bands, 700 irreducible k-points): 35 s on 4 vCPUs (AMD EPYC).", "Together these used 31 vCPU-minutes."]}}